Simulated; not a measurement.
{"stack_from_the_bottom_up": "RuAl(110) | about 12 N atoms per nm² | RuAl(110)", "subject": "The electrical resistance and the adhesion of a join that holds foreign atoms, such as an etch, a precursor or the air leaves, as at the floor of a via in a chip's wiring.", "series": ["Conductors on both sides of about 12 N atoms per nm² (what changes is the conductor)", "N between two crystals of RuAl(110) (what changes is its amount)", "About 12 foreign atoms per nm² between two crystals of RuAl(110) (what changes is their element)"], "method": {"structure": "Plane-wave PAW r²SCAN in our DFT code, at 0 K, with a smooth cutoff centred on 510 eV and no spin–orbit coupling. The slab has 104 atoms and 63 Å², with vacuum beyond it and a dipole correction. Its crystals share one plane lattice, at which each bulk was relaxed along the normal. Each lead's outer planes keep that bulk's spacing, and the upper ones move as one block. The rest was relaxed with 12 k-points in the plane and 0.2 eV of Gaussian smearing, without spin.", "search": "The learned potentials PET-MAD-XS and PET-MAD proposed forms, in 3,060 relaxations and short anneals. Those varied each crystal's translation and twin, the foreign atoms' places, those of a compound's unlike atoms, and the number of each lead's atoms at its face (by whole formula units), which come from or go to its bulk. The first, independent searches ended 0.13, 0.20, 0.28 and 0.35 J/m² over PET-MAD's lowest, and others went on from their forms, so a lower one may well exist. r²SCAN relaxed 14 forms, and the lowest that kept both leads' crystals whole is given. The faces, their orientation and the repeat were chosen, and the foreign atoms were kept at the join and from forming a gas's molecules, so their loss wasn't tried.", "resistance": "Landauer transmission at zero bias between two semi-infinite perfect crystals, from plane-wave PAW DFT in our DFT code, in r²SCAN, PBEsol and LDA, all on one structure. The junction's potential comes from a slab of 204 atoms, with about 15 Å or more of each crystal, k-points that span 38 Å or more, a Gaussian smearing of 0.1 eV and no search for lower electronic states. Each crystal's potential comes from a bulk run of its own. The plane waves fade out smoothly around 510 eV in r²SCAN, 480 eV in PBEsol and 510 eV in LDA. The conductance per area, G, is averaged over the electrons' energies at 300 K, with the atoms at rest, and is summed over 86 inequivalent k-points in r²SCAN, on a fixed mesh of 14×12. With G₁ and G₂ the perfect crystals' ballistic conductances, the specific resistance is 1/G − (1/G₁ + 1/G₂)/2, a formula that takes the arriving electrons' directions to be randomised. G is both spins' sum, as if they mixed freely in the crystals. 1 fΩ m² is 10⁻¹⁵ Ω m².", "adhesion": "The work of separation is the least that was found for a cut at the join, with the foreign atoms free to take any place on either face, so a fast crack may need more. The leads' atoms only relax after each such move, though that can rebuild a face. None comes from or goes to the bulk on parting, so the faces keep any vacancies of the join. The potentials relaxed 1,223 partings, and r²SCAN their best 6. Those came from two independent searches, whose works differed by 0.02 J/m² (0.8%). They tried other places for the foreign atoms only in cuts that ran among them or within about a plane of the nearest, though then from any depth, and only relaxed the other cuts. Each half keeps the stack's plane lattice, and was shaken and relaxed by r²SCAN, with no other search for reconstructions. The energies are single points with 26 k-points and 0.15 eV of smearing, extrapolated to none, each with a search for lower electronic states, which tries other magnetic orders in r²SCAN only. PBEsol and RPBE use r²SCAN's structures, scaled evenly to their own mean volume of the two leads."}, "checks_and_errors": {"resistance": "This method missed its lab check. On sharp joins of 27 pairs of elemental metals, the main method differed from the resistances measured in cold, mostly sputtered multilayers by a factor of 1.8 on average, with 16 too high, and several off by over threefold. A magnet counted by a quarter of the sum of its two spins' resistances. Without the 4 pairs that mix most in those samples the mean factor was 1.6. Where two pairs' measurements differ by over 75%, it ordered them rightly 83% of the time. Through a layer of h-BN it was many orders of magnitude under the one measurement, whose transferred sheet may not have been in clean contact. We found no usable measurement for a conducting liner, a residue or a compound's join. As a second code, SIESTA with TBtrans repeated 88 of our smaller junctions in PBEsol, on the same structures and by the same formula. Of those, 53 had a liner or residue, and 81 were drawn at random. It gave no result on 2 more. It hadn't finished 2 more. Our DFT code's whole resistance differed from SIESTA's by a median 1.9%, and by at most 17%.", "adhesion": "Works of adhesion missed our lab check, on 12 similar pairs, nearly all with Cu. Clean cells at 0 K differed from the measurements, most of which were made hot, by 99% of their size on average (10 too high).", "our_tests_of_these_stacks": "In 12 stacks, longer leads with refined k-points moved the resistance by under 4%, but by 9% through graphene. In eight, denser k-points moved the work by under 1%. The structure is far less sure. Nearly tied forms have differed twofold in resistance. In ten such joins a repeat of 1.6 to 2 times the area, with nearly the same amount, changed the resistance by a median 11% and by up to 33%. It changed the work by a median 11% and by up to 43%, except that the weakest join's doubled. Those changes include any misses of the searches. In 12 drawn at random, a search of twice the effort from another seed ended over 0.01 J/m² lower twice and higher twice, by up to 0.09 J/m² (about 4% of a typical work). ", "limits": "A join with foreign atoms is in the lowest form that was found with the conductors' faces free to rearrange, and not as a process would leave it. Leads of one conductor are aligned or twinned, so their clean join has no ordinary grain boundary and little or no resistance, whereas two conductors' has its own. The repeat is too small for wide islands. Semilocal functionals can make an oxide or a halide conduct too well."}, "layers_in_r²SCAN": {"lower RuAl": {"crystal": "CsCl type", "surface_cells": 5, "principal_strains_in_the_plane_percent": [0.0, 0.0], "strain_along_the_normal_percent": 0.0}, "N": {"atoms": {"N": 8}, "atoms_per_nm2": 12.7, "range_of_their_heights_A": 3.18}, "upper RuAl": {"crystal": "CsCl type", "surface_cells": 5, "principal_strains_in_the_plane_percent": [0.0, 0.0], "strain_along_the_normal_percent": 0.0, "least_angle_between_its_closest_rows_and_those_of_the_crystal_below_deg": 0}, "the_conductor's_atoms_at_the_join_beyond_two_perfect_faces": -4}, "resistance": {"by_method": {"r²SCAN": {"specific_resistance_fOhm_m2": 3.11, "conductance_per_fOhm_m2": 0.2601, "perfect_crystal's_ballistic_conductance_per_fOhm_m2": 1.36, "percent_of_channels_reflected": 80.8, "specific_resistance_by_spin_fOhm_m2": {"up": 6.68, "down": 5.8}, "change_in_the_resistance_on_every_other_k_point_percent": -0.8}, "PBEsol": {"specific_resistance_fOhm_m2": 2.87, "conductance_per_fOhm_m2": 0.2776, "perfect_crystal's_ballistic_conductance_per_fOhm_m2": 1.36, "percent_of_channels_reflected": 79.7, "specific_resistance_by_spin_fOhm_m2": {"up": 5.74, "down": 5.74}, "change_in_the_resistance_on_every_other_k_point_percent": -0.7}, "LDA": {"specific_resistance_fOhm_m2": 2.85, "conductance_per_fOhm_m2": 0.2791, "perfect_crystal's_ballistic_conductance_per_fOhm_m2": 1.37, "percent_of_channels_reflected": 79.6, "specific_resistance_by_spin_fOhm_m2": {"up": 5.7, "down": 5.7}, "change_in_the_resistance_on_every_other_k_point_percent": -0.7}}, "range_across_methods_as_percent_of_their_mean": 8.7, "what_it_adds_to_a_via_of_10_by_10_nm_in_r²SCAN_ohm": 31.1, "spin": "r²SCAN's resistance is with spin, and with moments of up to 0.3 μB at or near the join. Without spin the same structure has 3.09 fΩ m² (within 1%). PBEsol and LDA lost those moments, which may be an artefact of r²SCAN, so the value without spin is the one to compare across methods.", "r²SCAN_without_spin": {"specific_resistance_fOhm_m2": 3.09, "conductance_per_fOhm_m2": 0.261, "perfect_crystal's_ballistic_conductance_per_fOhm_m2": 1.36, "percent_of_channels_reflected": 80.8, "change_in_the_resistance_on_every_other_k_point_percent": -0.9}}, "adhesion": {"the weakest cut": {"work_of_separation_J_m2": {"r²SCAN": 3.06, "PBEsol": 3.23, "RPBE": 2.25}, "N_atoms_on_each_half": {"lower": 2, "upper": 6}, "outer_layers_of_each_relaxed_half_ending_at_its_face": {"lower": "5 Al + 5 Ru / 5 Al + 5 Ru / 2 N", "upper": "4 Al + 4 Ru / 6 N + 4 Al + 4 Ru (over 2.2 Å)"}, "work_functions_of_the_parted_faces_in_r²SCAN_eV": {"lower half": 5.04, "upper half": 5.1}}}, "other_low_forms": [{"r²SCAN_energy_over_the_given_form_J_m2": 0.056, "r²SCAN_specific_resistance_fOhm_m2": 2.66}, {"r²SCAN_energy_over_the_given_form_J_m2": 0.109, "r²SCAN_specific_resistance_fOhm_m2": 3.1, "spin": "Unlike the given form's, its transmission has no moments."}], "with_copper_for_comparison": {"Cu(111) | about 12 N atoms per nm² | Cu(111)": {"specific_resistance_fOhm_m2": {"r²SCAN": 3.41, "PBEsol": 3.18, "LAK": 3.6}, "work_of_separation_J_m2": {"r²SCAN": 1.8, "PBEsol": 1.77, "RPBE": 1.11}, "notes": ["On parting, 14 Cu of the leads moved by over 1 Å (up to 3.0), and the work includes whatever that rebuilding gains."]}}, "bonds_and_charges_in_r²SCAN": {"N": {"its_atoms": {"N": {"atoms": 8, "mean_bader_charge_e": -1.77, "mean_hirshfeld_moment_muB": 0.0}}, "their_neighbours": {"N-N": {"shortest_A": 2.66}, "N-Al": {"shortest_A": 1.82, "within_2.3_A": {"for_each_atom": 2.2, "mean_A": 1.91}}, "N-Ru": {"shortest_A": 1.92, "within_2.59_A": {"for_each_atom": 2.5, "mean_A": 2.05}}}, "the_leads'_atoms_within_its_range_of_heights": {"Al": {"atoms": 4, "mean_bader_charge_e": 2.26, "mean_hirshfeld_moment_muB": 0.0}, "Ru": {"atoms": 4, "mean_bader_charge_e": -0.49, "mean_hirshfeld_moment_muB": -0.11}}, "the_leads'_atoms_that_it_touches_beyond_that_range": {"Al": {"atoms": 6, "mean_bader_charge_e": 2.2, "mean_hirshfeld_moment_muB": 0.0}, "Ru": {"atoms": 10, "mean_bader_charge_e": -1.13, "mean_hirshfeld_moment_muB": -0.04}}}, "the leads' deeper relaxed planes": {"lower RuAl": {"Al": {"atoms": 8, "mean_bader_charge_e": 2.07, "mean_hirshfeld_moment_muB": 0.0}, "Ru": {"atoms": 5, "mean_bader_charge_e": -2.33, "mean_hirshfeld_moment_muB": 0.01}}, "upper RuAl": {"Ru": {"atoms": 9, "mean_bader_charge_e": -2.23, "mean_hirshfeld_moment_muB": -0.01}, "Al": {"atoms": 10, "mean_bader_charge_e": 2.07, "mean_hirshfeld_moment_muB": 0.0}}}, "net_bader_charge_e_per_nm2": {"N": -22.4}}, "notes": ["From the bottom up, the repeat's layers of atoms around the N are 5 Al + 5 Ru / 5 Al + 5 Ru / 4 N / 4 Al + 4 Ru / 3 N / 4 Al + 4 Ru + 1 N / 5 Al + 5 Ru, with 2.1, 1.3, 1.1, 1.0, 1.1 and 2.2 Å between their mean heights. The plane there that the fewest bonds between the leads' atoms cross has 50% as many as in the lower crystal, counting a bond as fading from 2.66 to 2.97 Å.", "In PBEsol and LDA: some or all of the moments that the run started with faded.", "The largest moment between the leads is 0.3 μB in r²SCAN, 0.0 μB in PBEsol and 0.0 μB in LDA.", "r²SCAN found moments of up to 0.5 μB in the stack, 0.4 μB in the lower half and 0.4 μB in the upper half, counting the slab's far faces. The other methods' single points lost them, so those moments may be an artefact of r²SCAN."], "structure": {"about": "The relaxed slab. Its first 20 atoms and its next 20 are perfect crystal, which the lower and the upper lead continue.", "cell_A": [[7.3069, 0.0, 0.0], [2.4356, 8.6113, 0.0], [0.0, 0.0, 35.0]], "atoms_A": [["Al", 7.307, 2.583, 8.609], ["Al", 2.436, 6.028, 8.609], ["Al", 2.436, 0.861, 8.609], ["Al", 4.871, 4.306, 8.609], ["Al", 7.307, 7.75, 8.609], ["Ru", 4.871, 1.722, 8.609], ["Ru", 7.307, 5.167, 8.609], ["Ru", 0.0, 0.0, 8.609], ["Ru", 2.436, 3.445, 8.609], ["Ru", 4.871, 6.889, 8.609], ["Al", 6.089, 0.861, 6.5], ["Al", 1.218, 4.306, 6.5], ["Al", 3.653, 7.75, 6.5], ["Al", 3.653, 2.583, 6.5], ["Al", 6.089, 6.028, 6.5], ["Ru", 3.653, 0.0, 6.5], ["Ru", 6.089, 3.445, 6.5], ["Ru", 8.525, 6.889, 6.5], ["Ru", 1.218, 1.722, 6.5], ["Ru", 3.653, 5.167, 6.5], ["Ru", 3.302, 7.572, 23.792], ["Ru", 3.302, 2.405, 23.792], ["Ru", 5.738, 5.85, 23.792], ["Ru", 5.738, 0.683, 23.792], ["Ru", 8.173, 4.128, 23.792], ["Al", 5.738, 8.433, 23.792], ["Al", 5.738, 3.266, 23.792], ["Al", 8.173, 6.711, 23.792], ["Al", 0.866, 1.544, 23.792], ["Al", 3.302, 4.989, 23.792], ["Ru", 2.084, 0.683, 25.901], ["Ru", 4.52, 4.128, 25.901], ["Ru", 6.955, 7.572, 25.901], ["Ru", 6.955, 2.405, 25.901], ["Ru", 2.084, 5.85, 25.901], ["Al", 4.52, 1.544, 25.901], ["Al", 6.955, 4.989, 25.901], ["Al", 9.391, 8.433, 25.901], ["Al", 2.084, 3.266, 25.901], ["Al", 4.52, 6.711, 25.901], ["Al", 5.011, 8.069, 15.258], ["Al", 4.762, 4.434, 15.419], ["Al", 0.579, 1.249, 15.266], ["Al", 2.38, 6.208, 15.408], ["Ru", 6.928, 6.559, 15.043], ["Ru", 3.047, 1.928, 15.189], ["Ru", 5.403, 0.439, 15.218], ["Ru", 7.961, 3.807, 15.174], ["Al", 2.564, 6.157, 12.705], ["Al", 2.418, 0.872, 12.748], ["Al", 4.876, 4.282, 12.67], ["Al", 7.396, 7.829, 12.798], ["Al", 7.234, 2.557, 12.806], ["Ru", 7.357, 5.164, 12.85], ["Ru", 0.039, 0.044, 13.038], ["Ru", 2.379, 3.443, 12.94], ["Ru", 4.996, 6.907, 12.891], ["Ru", 4.768, 1.752, 12.982], ["Al", 1.224, 4.294, 10.651], ["Al", 3.666, 7.768, 10.673], ["Al", 3.636, 2.577, 10.668], ["Al", 6.095, 6.026, 10.637], ["Al", 6.079, 0.867, 10.709], ["Ru", 6.083, 3.437, 10.729], ["Ru", 8.536, 6.89, 10.734], ["Ru", 1.197, 1.724, 10.759], ["Ru", 3.647, 5.174, 10.732], ["Ru", 3.675, -0.007, 10.756], ["Ru", 6.995, 2.363, 17.362], ["Ru", 2.003, 0.565, 17.437], ["Ru", 6.97, 4.998, 17.447], ["Ru", 6.833, 7.549, 17.47], ["Al", 4.435, 6.507, 17.6], ["Al", 4.704, 1.472, 17.451], ["Al", 2.195, 3.969, 17.244], ["Al", 9.385, 8.375, 17.556], ["Ru", 8.17, 4.125, 19.504], ["Ru", 3.321, 7.542, 19.593], ["Ru", 3.242, 2.444, 19.418], ["Ru", 5.788, 5.846, 19.584], ["Ru", 5.745, 0.678, 19.557], ["Al", 3.303, 5.002, 19.729], ["Al", 5.737, 8.447, 19.626], ["Al", 5.713, 3.253, 19.555], ["Al", 8.215, 6.707, 19.559], ["Al", 0.841, 1.529, 19.61], ["Ru", 2.056, 5.847, 21.701], ["Ru", 2.09, 0.699, 21.688], ["Ru", 4.535, 4.112, 21.686], ["Ru", 6.96, 7.57, 21.688], ["Ru", 6.958, 2.416, 21.677], ["Al", 4.509, 6.706, 21.733], ["Al", 4.51, 1.549, 21.66], ["Al", 6.963, 4.978, 21.706], ["Al", 9.384, 8.438, 21.705], ["Al", 2.104, 3.261, 21.699], ["N", 6.265, 3.74, 16.187], ["N", 3.503, 5.243, 16.508], ["N", 1.746, 5.042, 14.047], ["N", 5.653, 5.408, 14.052], ["N", 3.441, 7.265, 14.282], ["N", 4.047, 3.288, 14.143], ["N", 8.463, 7.376, 16.185], ["N", 3.065, 2.313, 17.222]]}, "run_times": ["r²SCAN relaxation of a bulk crystal, in our DFT code (2 atoms): 8 s on 16 vCPUs (AMD EPYC).", "r²SCAN relaxation of the bulk crystals on their common plane lattice, in our DFT code (2 atoms): 15 s on 16 vCPUs (AMD EPYC).", "search for the stack's forms with the learned potentials PET-MAD-XS and PET-MAD, 10 runs (104 to 108 atoms): 945 to 3,189 s each on 16 vCPUs (AMD EPYC, Intel Xeon).", "r²SCAN relaxation of the stack, in our DFT code, 14 runs (102 to 116 atoms): 173 to 803 s each on 16 vCPUs (AMD EPYC, Intel Xeon).", "r²SCAN single point of a strained bulk crystal, in our DFT code (2 atoms): 18 s on 16 vCPUs (AMD EPYC).", "r²SCAN single point, in our DFT code, in which at least one calculation stopped for want of memory: 2,646 s on 16 vCPUs (Intel Xeon).", "r²SCAN single point, in our DFT code, 2 runs (104 atoms): 61 to 167 s each on one H100.", "r²SCAN single point, in our DFT code, 4 runs (42 to 104 atoms): 542 to 8,919 s each on 16 vCPUs (AMD EPYC, Intel Xeon, Intel Xeon Platinum 8488C).", "r²SCAN relaxation of the stack, in our DFT code (104 atoms): 32 s on one H100.", "search for the weakest cut with the learned potentials PET-MAD-XS and PET-MAD, 2 runs (104 atoms): 367 to 523 s each on 16 vCPUs (AMD EPYC).", "r²SCAN relaxation of one of the parted halves, in our DFT code, 12 runs (42 to 62 atoms): 104 to 364 s each on 16 vCPUs (Intel Xeon, Intel Xeon 6975P-C).", "PBEsol relaxation of a bulk crystal, in our DFT code (2 atoms): 12 s on 16 vCPUs (AMD EPYC).", "PBEsol single point, in our DFT code, 2 runs (42 to 62 atoms): 151 to 445 s each on 16 vCPUs (AMD EPYC 9755, Intel Xeon).", "RPBE relaxation of a bulk crystal, in our DFT code (2 atoms): 10 s on 16 vCPUs (AMD EPYC).", "RPBE single point, in our DFT code, 2 runs (42 to 62 atoms): 142 to 884 s each on 16 vCPUs (AMD EPYC, Intel Xeon).", "PBEsol single point, in our DFT code (104 atoms): 20 s on one H100.", "RPBE single point, in our DFT code (104 atoms): 34 s on one H100.", "r²SCAN transmission in our DFT code, 4 runs (204 atoms): 73 to 239 s each on one H100.", "PBEsol transmission in our DFT code (204 atoms): 141 s on one H100.", "LDA transmission in our DFT code (204 atoms): 139 s on one H100."]}